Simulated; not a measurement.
{"formula": "SrAg2Si2", "space_group": "I4/mmm", "property": "Seebeck coefficient against doping and temperature", "of": {"carriers": "electrons"}, "method": {"name": "Boltzmann equation at a constant relaxation time, on r²SCAN's bands with spin–orbit coupling", "program": "The DFT code and BoltzTraP2 26.3.1", "known_error": "In our tests on six undoped semimetals at 300 K, it had the wrong sign in four, and missed the measured coefficients by 9 to 177 μV/K. In later tests with the DFT code on ScAs and WSi₂, whose bands overlap by over 1 eV, it had the right signs, and missed their small coefficients by up to 7 μV/K. Our only test on a doped crystal whose bands overlap by over 0.1 eV in r²SCAN was Cu₃SbSe₄, which is really a semiconductor, and there it missed measured coefficients by up to 340 μV/K."}, "notes": ["Each mass is that of one parabolic band with as many electrons and the same conductivity or Seebeck coefficient. Those are of the electrons alone, and count the undoped crystal's own among them.", "The values without an axis are for grains of all orientations side by side.", "While one sign of carrier conducts, the coefficient depends on how the relaxation time changes with energy, and not on its length. The second set of values has scattering in proportion to the density of states, which in doped crystals missed measurements by more, nearly always falling short, and sometimes had the wrong sign. Among undoped semimetals it had the measured sign in CoSi, NbP, NbAs, TaAs and ScAs, but on r²SCAN's bands not in Fe₂VAl.", "Doping only moves the Fermi level in the static crystal's bands, which is crude at 10²¹ per cm³. Phonon drag and polarons are left out, and whether the crystal can be so doped or so heated isn't calculated."], "caution": "Some of these results are doubtful; see the notes after them.", "values": {"net_doping_per_cm3": [1e+18, 1e+19, 1e+20, 1e+21], "seebeck_coefficient_microvolt_per_K": {"300 K": [0, 0, 0, 0], "600 K": [0, 0, 0, 1], "900 K": [1, 1, 1, 2]}, "seebeck_coefficient_with_scattering_by_density_of_states_microvolt_per_K": {"300 K": [0, 0, 0, 0], "600 K": [-2, -2, -1, 0], "900 K": [-3, -3, -3, -1]}, "seebeck_coefficient_by_axis_microvolt_per_K": {"a": {"300 K": [-1, -1, -1, -1], "600 K": [-2, -2, -2, -1], "900 K": [-2, -2, -2, -1]}, "c": {"300 K": [1, 1, 1, 2], "600 K": [3, 3, 3, 3], "900 K": [6, 6, 6, 7]}}, "conductivity_over_relaxation_time_1e18_per_ohm_m_s": {"300 K": [580, 580, 580, 580], "600 K": [580, 580, 580, 580], "900 K": [580, 580, 580, 580]}, "conductivity_over_relaxation_time_by_axis_1e18_per_ohm_m_s": {"a": {"300 K": [510, 510, 510, 510], "600 K": [510, 510, 510, 510], "900 K": [500, 500, 510, 510]}, "c": {"300 K": [730, 730, 730, 720], "600 K": [730, 730, 730, 720], "900 K": [730, 730, 730, 710]}}, "undoped_seebeck_coefficient_microvolt_per_K": {"300 K": 0, "600 K": 0, "900 K": 1}, "undoped_seebeck_coefficient_with_scattering_by_density_of_states_microvolt_per_K": {"300 K": 0, "600 K": -2, "900 K": -3}, "undoped_seebeck_coefficient_by_axis_microvolt_per_K": {"a": {"300 K": -1, "600 K": -2, "900 K": -2}, "c": {"300 K": 1, "600 K": 3, "900 K": 6}}, "undoped_conductivity_over_relaxation_time_1e18_per_ohm_m_s": {"300 K": 580, "600 K": 580, "900 K": 580}, "undoped_conductivity_over_relaxation_time_by_axis_1e18_per_ohm_m_s": {"a": {"300 K": 510, "600 K": 510, "900 K": 500}, "c": {"300 K": 730, "600 K": 730, "900 K": 730}}, "undoped_carriers_of_each_sign_per_cm3": {"300 K": 6.6e+21, "600 K": 6.6e+21, "900 K": 6.6e+21}, "fermi_level_above_the_conduction_band_bottom_eV": {"300 K": [1.49, 1.49, 1.5, 1.56], "600 K": [1.49, 1.49, 1.5, 1.56], "900 K": [1.49, 1.49, 1.5, 1.57]}, "conductivity_mass_in_electron_masses": {"300 K": [0.71, 0.71, 0.71, 0.72], "600 K": [0.71, 0.71, 0.71, 0.73], "900 K": [0.72, 0.72, 0.72, 0.73]}, "seebeck_mass_in_electron_masses": {"300 K": [0.64, 0.64, 0.63, 0.57], "600 K": [0.61, 0.61, 0.6, 0.55], "900 K": [0.58, 0.58, 0.58, 0.53]}, "highest_power_factor_over_relaxation_time_1e10_W_per_m_K2_s": {"300 K": 0.0084, "600 K": 0.00042}, "doping_at_that_power_factor_per_cm3": {"300 K": 1e+17, "600 K": 1e+17}, "seebeck_coefficient_at_that_power_factor_microvolt_per_K": {"300 K": 0, "600 K": 0}, "overlap_of_these_bands_eV": 3.36}, "structure": {"cell": {"a": 4.386, "c": 10.506}, "sites": [["Sr", "2a", 0, 0, 0], ["Ag", "4d", 0, 0.5, 0.25], ["Si", "4e", 0, 0, 0.3891]], "relaxed_in": "r²SCAN", "starting_structure": "a measured one from the Crystallography Open Database"}, "ground_state": {"method": "r²SCAN", "program": "dft", "energy_above_hull_meV_per_atom": 9, "magnetic_order": "none"}, "notes_on_the_results": {"notes": ["The undoped crystal's own electrons and holes change the coefficient by 10 μV/K or more up to 10²¹ per cm³ at 300 K, up to 10²¹ at 600 K and up to 10²¹ at 900 K, and the second set's often at heavier doping and lower temperature too. Those values, of which some even have their sign reversed, hang on the overlap, and on giving electrons and holes the same relaxation time. r²SCAN can close a real gap.", "The bands have an overlap of 3.36 eV, against an overlap of 3.23 eV without spin–orbit coupling. A narrow gap or an overlap can change much with the method, and these results with it.", "Within 0.3 eV of their bottom, the conduction bands have minima at the zone-boundary point k = (0.5, 0.5, 0.5) (2 valleys). Here k is in the reciprocal axes of the conventional cell. Valleys with a barrier of under 15 meV between them count as one.", "BoltzTraP2 interpolated the bands from 803 k-points that symmetry leaves distinct, and misses further points in and around the overlap by about 9 meV.", "If the real crystal has a gap, even HSE06 may leave it too narrow or closed, since the structure was relaxed without one, which can move the bonds that set it.", "The undoped values hang on the overlap, and the coefficient above all on the assumption that electrons and holes have the same relaxation time. At 900 K the two sets disagree even in its sign, so the bands alone don't settle it.", "The highest power factor is sought among the dopings of 10¹⁷ to 10²¹ per cm³ that give the coefficient the carriers' own sign, and leave the Fermi level within 0.5 eV of the overlap. At 300 and 600 K it is still rising at one of those limits. At 900 K there is no such doping. At 300 and 600 K its coefficient is under 100 μV/K in size, so the carriers' own conduction of heat would leave a poor thermoelectric."]}, "run_times": {"this_property": ["r²SCAN+SOC single point with band energies, 4 runs (5 atoms, 512 k-points): from 9 s (bands at 48 k-points) to 25 s (bands at 258 k-points) on 16 vCPUs (AMD EPYC), summing to 69 s.", "BoltzTraP2, band interpolation and Boltzmann transport (5 atoms, 8 bands, 803 irreducible k-points): 32 s on 4 vCPUs (Intel Xeon).", "BoltzTraP2, band interpolation and search for valleys (5 atoms, 8 bands, 803 irreducible k-points): 23 s on 4 vCPUs (Intel Xeon).", "Together these used 22 vCPU-minutes."]}}